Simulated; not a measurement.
{"formula": "Rb2AuNpO6", "space_group": "I4/mmm", "property": "electric field gradients and quadrupole couplings", "method": {"name": "r²SCAN", "program": "dft", "known_error": "These runs use's own PAW data, which differ from the ground state's."}, "notes": ["The gradients are for atoms at rest. Vzz is the tensor's principal value of largest size. A coupling is the size of eQVzz/h, for the isotope's tabulated quadrupole moment Q (Stone, IAEA, INDC(NDS)-0833, 2021). A site's number counts its element's sites in the structure's order.", "Spin–orbit coupling is left out, which can move the gradients at and beside Au and Np. In our tests it moved some heavy elements' by next to nothing, and Bi's in Bi₂Se₃ by over half.", "The remaining notes are on the crystal's structure and ground state.", "Where empty 5f levels set the gap, that in r²SCAN can be far narrower than a hybrid functional's, and we haven't tested it against measurement.", "With spin–orbit coupling a gap in r²SCAN is usually too narrow, so it needn't be nearer the real one than the gap without."], "values": {"sites": {"Rb": {"Vzz_1e21_V_per_m2": -1.02, "asymmetry": 0.0, "isotope": "87Rb", "quadrupole_coupling_size_MHz": 3.28, "highest_NQR_line_MHz": 1.64}, "Au": {"Vzz_1e21_V_per_m2": 6.55, "asymmetry": 0.0, "Vzz_axis": "along c", "isotope": "197Au", "quadrupole_coupling_size_MHz": 86.6, "highest_NQR_line_MHz": 43.3}, "Np": {"Vzz_1e21_V_per_m2": 77.4, "asymmetry": 0.0}, "O1": {"Vzz_1e21_V_per_m2": 3.59, "asymmetry": 0.0, "isotope": "17O", "quadrupole_coupling_size_MHz": 2.22, "highest_NQR_line_MHz": 0.667}, "O2": {"Vzz_1e21_V_per_m2": 12.3, "asymmetry": 0.07, "isotope": "17O", "quadrupole_coupling_size_MHz": 7.59, "highest_NQR_line_MHz": 2.28}}}, "structure": {"cell": {"a": 5.761, "c": 9.951}, "sites": [["Rb", "4d", 0, 0.5, 0.25], ["Au", "2a", 0, 0, 0], ["Np", "2b", 0, 0, 0.5], ["O", "4e", 0, 0, 0.3143], ["O", "8h", 0.2426, 0.2426, 0]], "relaxed_in": "r²SCAN", "starting_structure": "a calculated one from the Alexandria database"}, "ground_state": {"method": "r²SCAN", "program": "dft", "energy_above_hull_meV_per_atom": 21, "magnetic_order": "none"}, "notes_on_the_results": {"notes": ["By Löwdin's projections in the DFT code, Au's d orbitals hold 8.94 electrons, and dxy + dx²−y² − (dxz + dyz)/2 − dz² is −0.71, with z along the axis of Vzz. These counts move charge from anions to cations, so they compare only between sites with like neighbours, and to about 0.03 electron. A positive imbalance makes Vzz more positive, but uneven p orbitals, which aren't counted, often outweigh it.", "The gradient at Au is less sure than the known error says. Those of linear gold(I) were 11 to 38% too small, and those of square-planar gold(III) up to 1.9 mm/s off, most of all where the measured one is near zero."]}, "run_times": {"this_property": ["r²SCAN single point with electric field gradients (10 atoms, 245 k-points): 15 s on 4 vCPUs (Intel Xeon).", "r²SCAN single point (10 atoms, 245 k-points): 20 s on 4 vCPUs (Intel Xeon).", "Together these used 2.3 vCPU-minutes."]}}